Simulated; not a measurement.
{"formula": "NiGeO3", "space_group": "R-3", "property": "surface energy and band edges", "of": {"face": "(1 0 -1 4)", "termination": "O, with 2 O at 0.69 Å beneath it as cut"}, "method": {"name": "r²SCAN+U (U = 2.4 eV on Ni) on a slab, with HSE06 for the band edges that are marked so", "program": "dft", "known_error": "Magnets with a gap are untested, and on ten faces of other crystals ionisation energies were on average 0.8 eV too low in r²SCAN and 0.4 eV off in HSE06, and up to 1.7 and 1.1 too low. No slab in those tests had a U."}, "notes": ["The slab was started in the crystal's magnetic order, and no other was tried at the face.", "The band edges are the crystal's own, and leave out the face's states in the gap.", "The moments are sizes, for each element's outermost atoms, however deep those lie. Each is within a sphere whose radius is about 0.4 of its atom's shortest bond, so a change in that bond at the face changes the value by that alone.", "The cut breaks 16.7 Ni–O (2.02 to 2.15 Å) and 5.6 Ge–O (1.95 Å) bonds per nm², for the two new faces together.", "With a U, the d or f electrons at a face may have several states, and no other was sought.", "The slab is bare and stoichiometric. A learned potential (PET-OMat) chose its cut and starting positions, from which r²SCAN+U relaxed it, with its middle held. A reconstruction may have been missed.", "The remaining notes are on the crystal's structure and ground state.", "In our tests on oxides of divalent Mn or Ni, the gap in r²SCAN with a U was mostly too narrow, by up to 1.8 eV.", "r²SCAN+U can choose the wrong magnetic order, or give one to a crystal that really has none."], "values": {"surface_energy_J_per_m2": 1.34, "ionisation_energy_eV": 7.73, "electron_affinity_eV": 4.02, "ionisation_energy_hse06_eV": 8.42, "electron_affinity_hse06_eV": 3.63, "gap_at_face_eV": 2.78, "filled_surface_states_above_valence_top_eV": 0.43, "empty_surface_states_below_conduction_bottom_eV": 0.49, "tensile_surface_stress_averaged_over_directions_N_per_m": 2.5, "outer_atoms_move_out_from_slab_middle_A": {"O": -0.05}, "moment_within_spheres_of_topmost_atoms_μB": {"Ni": 1.66}, "their_moment_within_spheres_in_the_crystal_μB": {"Ni": 1.7}}, "structure": {"cell": {"a": 4.929, "c": 13.738}, "sites": [["Ni", "6c", 0, 0, 0.1448], ["Ge", "6c", 0, 0, 0.3469], ["O", "18f", 0.0185, 0.3736, 0.9231]], "relaxed_in": "r²SCAN+U (U = 2.4 eV on Ni)", "starting_structure": "a calculated one from the Alexandria database", "slab": {"atoms": 120, "thickness_A": 16.1, "surface_cell": {"a": 4.93, "b": 14.61, "gamma": 90.0}}}, "ground_state": {"method": "r²SCAN+U", "program": "dft", "energy_above_hull_meV_per_atom": 25, "magnetic_order": "antiferromagnetic"}, "run_times": {"this_property": ["The learned potential PET-OMat, first guess at the structure, which DFT may not use (20 atoms): 8 s on 4 vCPUs (AMD EPYC).", "The learned potential PET-OMat, screening and relaxations of candidate slabs, 4 runs: from 52 s (at most 96 atoms, 1 face) to 6.9 min (at most 200 atoms, 8 faces) on 16 vCPUs (Intel Xeon), summing to 10 min.", "r²SCAN+U relaxation in a fixed cell (40 atoms, 16 k-points, spin-polarised, cell with vacuum, 4 steps): 97 s on 4 vCPUs (Intel Xeon Platinum 8488C).", "r²SCAN+U relaxation in a fixed cell (80 atoms, 8 k-points, spin-polarised, cell with vacuum, 5 steps): 91 s on 16 vCPUs (AMD EPYC).", "r²SCAN+U single point, 3 runs (spin-polarised): from 20 s (20 atoms, 75 k-points) to 1.9 min (20 atoms, 90 k-points) on 4 vCPUs, summing to 2.7 min.", "r²SCAN+U single point (80 atoms, 10 k-points, spin-polarised, cell with vacuum): 5 s on one H100 GPU.", "r²SCAN+U relaxation in a fixed cell, 4 runs (spin-polarised, cell with vacuum): from 22 s (60 atoms, 16 k-points, 2 steps) to 3.5 min (120 atoms, 8 k-points, 4 steps) on 16 vCPUs (AMD EPYC), summing to 6.8 min.", "r²SCAN+U single point, 6 runs (spin-polarised, cell with vacuum): from 26 s (60 atoms, 6 k-points) to 2.2 min (120 atoms, 10 k-points) on 16 vCPUs (AMD EPYC), summing to 5.7 min.", "r²SCAN+U single point, 2 runs (spin-polarised): 23 s (20 atoms, 70 k-points) and 34 s (40 atoms, 9 k-points, cell with vacuum) on 4 vCPUs (AMD EPYC).", "r²SCAN+U single point with band energies, 3 runs (spin-polarised, cell with vacuum): from 41 s (60 atoms, 25 k-points, bands at 14 k-points) to 4.6 min (120 atoms, 10 k-points, bands at 22 k-points) on 16 vCPUs (AMD EPYC), summing to 8.3 min.", "r²SCAN+U single point with band energies, 2 runs (20 atoms, bands at 1 k-point, spin-polarised): 11 s (32 k-points) and 12 s (49 k-points) on 4 vCPUs (AMD EPYC).", "HSE06 single point with band energies (20 atoms, 32 k-points, bands at 3 k-points, spin-polarised): 37 s on 16 vCPUs (AMD EPYC).", "HSE06 single point, 3 runs (spin-polarised, cell with vacuum): from 2.4 min (40 atoms, 9 k-points) to 5.4 min (80 atoms, 3 k-points) on 16 vCPUs (AMD EPYC), summing to 13 min.", "Together these used 13 vCPU-hours and 5 s of an H100.", "These runs were for 3 cuts of its faces together."]}}